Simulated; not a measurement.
{"formula": "FeAgZn6", "space_group": "P4/mmm", "property": "relaxed structure and formation energy", "method": {"name": "r²SCAN", "program": "dft", "known_error": "On magnetic metals in our tests, it missed measured formation enthalpies by 0.08 eV per atom and volumes by 2% on average. Its competing phases and elements may have used any of our builds. Put on one zero, their energies agreed within 0.13 meV per atom in nine of ten, but about one magnetic run in fifty ended in another state."}, "notes": ["A learned potential took the relaxation's first steps, and DFT finished it. No distortion of lower symmetry was looked for, except any that an order of spins or orbitals brings, so the crystal may be unstable against one.", "The hull is built from a list of measured and predicted phases of these elements, in the same method. Most of those were relaxed by a learned potential and then loosely by DFT, which in a few left the potential's cell as it was.", "In our tests the cohesive energies of 22 transition metals missed by 0.4 eV per atom on average, and a compound carries its elements' errors in proportion.", "The states at the Fermi level are averaged over about 0.1 eV.", "A label such as Zn1 counts that element's sites, in the structure's order.", "The formation energy is relative to ferromagnetic bcc Fe, fcc Ag and hcp Zn.", "Our list of phases has no other structure of this formula, so none was compared.", "r²SCAN puts the magnetic metals Cr, Fe and Co too low in energy beside many of their compounds, so one that has been made can seem unstable, most of all where that element is among its competing phases. In our tests, the formation energies of CoSb, Co₂P, Zr₂Co, HfCo₂, FeGe, FeSi and Cr₃Si lay about 0.1 to 0.2 eV per atom above measured ones, but those of Pt's alloys with Cr or Fe (CrPt₃, FePt, FePt₃ and Fe₃Pt) lay about as far below.", "r²SCAN can give a metal moments that are too large, or that the real one lacks, and can choose the wrong order."], "structure": {"cell": {"a": 3.826, "c": 7.634}, "sites": [["Fe", "1a", 0, 0, 0], ["Ag", "1b", 0, 0, 0.5], ["Zn", "1c", 0.5, 0.5, 0], ["Zn", "1d", 0.5, 0.5, 0.5], ["Zn", "4i", 0, 0.5, 0.238]], "relaxed_in": "r²SCAN", "before_relaxation": {"source": "a calculated one from the Alexandria database", "space_group": "P4/mmm", "cell": {"a": 3.804, "c": 7.979}, "sites": [["Fe", "1a", 0, 0, 0], ["Ag", "1b", 0, 0, 0.5], ["Zn", "1c", 0.5, 0.5, 0], ["Zn", "1d", 0.5, 0.5, 0.5], ["Zn", "4i", 0, 0.5, 0.2344]]}}, "values": {"formation_energy_eV_per_atom": 0.003, "energy_above_hull_meV_per_atom": 36, "cohesive_energy_eV_per_atom": 2.04, "band_gap_eV": 0.0, "states_at_fermi_level_per_eV_per_atom": 0.35, "unenhanced_sommerfeld_coefficient_mJ_per_K2_per_mol_of_atoms": 0.82, "density_g_per_cm3": 8.26, "volume_Å3_per_atom": 13.97, "magnetic_order": "antiferromagnetic", "kind_of_order_is_decided_in_this_method": true, "net_moment_μB_per_formula_unit": 0.0, "dimensions_of_bonding": 3, "is_polar": false, "nearest_neighbours_Å": {"Fe–Zn": 2.64, "Zn–Zn": 2.64, "Ag–Zn": 2.71}, "neighbours": {"Fe": "12 Zn (8 at 2.64 and 4 at 2.71 Å) [cuboctahedron]", "Ag": "12 Zn (4 at 2.71 and 8 at 2.77 Å) [cuboctahedron]", "Zn1": "8 Zn at 2.64 Å and 4 Fe at 2.71 Å [cuboctahedron]", "Zn2": "4 Ag at 2.71 Å and 8 Zn at 2.77 Å [cuboctahedron]", "Zn3": "2 Fe at 2.64 Å, 8 Zn (2 at 2.64, 4 at 2.71 and 2 at 2.77 Å) and 2 Ag at 2.77 Å [cuboctahedron]"}, "shortest_distances_of_other_pairs_Å": {"Fe–Ag": 3.82, "Fe–Fe": 3.83, "Ag–Ag": 3.83}, "lowest_mixture_of_other_formulas": [{"formula": "AgZn5", "space_group": "P-62m", "share_of_atoms": 0.438, "formation_energy_eV_per_atom": -0.032, "structure_is_from": "OQMD"}, {"formula": "Fe4Zn9", "space_group": "I-43m", "share_of_atoms": 0.406, "formation_energy_eV_per_atom": -0.031, "structure_is_from": "the Materials Project"}, {"formula": "AgZn2", "space_group": "Fd-3m", "share_of_atoms": 0.156, "formation_energy_eV_per_atom": -0.048, "structure_is_by_analogy": true}], "energy_above_that_mixture_meV_per_atom": 36}, "run_times": {"relaxation_and_ground_state": ["The learned potential PET-OMat, first guess at the structure, which DFT may not use (8 atoms): 9 s on 4 vCPUs (AMD EPYC).", "r²SCAN single point, 9 runs: from 8 s (8 atoms, 384 k-points, light settings) to 25 s (16 atoms, 192 k-points, spin-polarised, light settings) on 4 vCPUs (AMD EPYC), summing to 2.5 min.", "r²SCAN single point, 3 runs (16 atoms, spin-polarised): from 12 s (392 k-points) to 13 s (250 k-points, light settings) on 16 vCPUs (AMD EPYC), summing to 38 s.", "r²SCAN relaxation, 2 runs (8 atoms, spin-polarised): 10 s (384 k-points, 6 steps) and 13 s (810 k-points, 4 steps) on 16 vCPUs (AMD EPYC).", "r²SCAN single point (16 atoms, 392 k-points, spin-polarised): 61 s on 16 vCPUs (AMD EPYC).", "r²SCAN single point with band energies (16 atoms, 392 k-points, bands at 111 k-points, spin-polarised): 35 s on 16 vCPUs (AMD EPYC).", "Together these used 52 vCPU-minutes."]}}